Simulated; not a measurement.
{"formula": "SiC", "space_group": "P6_3mc", "property": "point defect", "of": {"defect": "interstitial Ru"}, "method": {"name": "DD-RSH-CAM supercell at one k-point, with the atoms relaxed from where r²SCAN left them after a search in PBEsol, and corrected for its size, with r²SCAN's changes of energy in a larger supercell of 184 atoms", "program": "VASP 6.6.1, with our DFT code for the band gap and the permittivities, and pydefect 0.10.1 for the correction", "known_error": "Only four levels of V to Ni in semiconductors were checked, which were 0.5 eV from measured ones on average and up to 1.2; those tests had no larger supercell, no relaxation in the hybrid and no 4d or 5d guest. This method failed a later check on impurities of many sorts, though it would have passed without the cases in Ge. It missed 6 of 24 measured levels, and we allowed at most a fifth. With each missed one put at a band edge, it was off by 19% of the gap on average, and a guess of mid-gap by 28%. That leaves out 82 more, which it hadn't settled or hadn't been run for. Of the 17 in hosts other than Ge it missed 3, and was off by 14%, against that guess's 25%."}, "notes": ["Charges from +4 to −2 were calculated, in a supercell of 96 atoms whose images lie 10.1 Å apart. There, at one mean-value k-point, away from Γ, VASP relaxed 39 defect structures with PBEsol, and then, with r²SCAN, the best at each charge that the defect held. A relaxation stops, often at its first step in the second functional, once it is predicted to gain under 4 meV more in the first or 8 meV in the second, and that gain is counted. One that runs out of steps may have up to 50 meV left. The size correction (after Kumagai and Oba) uses a static permittivity of 9.8 to 10.4 by axis.", "Where Ru has a partly filled d or f shell, its levels are less sure, since its starting structures and spins come from semilocal functionals, and a hybrid too can misplace such a shell.", "Each charge's spin was chosen at a k-point that splits degenerate levels, and in PBEsol unless another came close there, so a higher one may be the true one. Only its likeliest places were calculated, so a lower one may have been missed. Only the nearest neighbours are listed, so longer bonds may be left out.", "The remaining notes are on the crystal's structure and ground state.", "A crystal with this formula and space group has been made, but this one began from another, predicted structure, and needn't have the same arrangement of atoms.", "The gap in r²SCAN is typically 20 to 30% too narrow, by our tests."], "caution": "Some of these results are doubtful; see the notes after them.", "structure": {"cell": {"a": 3.078, "c": 10.076}, "sites": [["Si", "2a", 0, 0, 0], ["Si", "2b", "1/3", "2/3", 0.2501], ["C", "2a", 0, 0, 0.1874], ["C", "2b", "1/3", "2/3", 0.4381]], "relaxed_in": "r²SCAN", "starting_structure": "a calculated one from the Alexandria database"}, "values": {"host_band_gap_eV": 3.36, "stable_charges": null, "transition_levels": [{"charges": "+2/+1", "above_valence_band_eV": 2.24, "below_conduction_band_eV": 1.12}, {"charges": "+1/-1", "above_valence_band_eV": null, "below_conduction_band_eV": null}, {"charges": "-1/-2", "above_valence_band_eV": 2.66, "below_conduction_band_eV": 0.69}], "capture_of_a_carrier": {"charge_before": 1, "captures": "hole", "zero_phonon_line_eV": 2.24, "relaxation_energy_eV": 0.38, "mean_phonon_energy_meV": 95, "huang_rhys_factor": 4.0, "classical_barrier_to_nonradiative_capture_eV": 2.26, "emission_peak_if_radiative_eV": 1.86, "emission_width_at_300_K_eV": 0.46}}, "ground_state": {"method": "r²SCAN", "program": "our DFT code", "energy_above_hull_meV_per_atom": 0, "magnetic_order": "none"}, "notes_on_the_results": {"notes": ["VASP then relaxed the perfect cell and seven of the defect's structures in DD-RSH-CAM, on the same lattice. The perfect cell's atoms hardly moved. The valence-band top is the perfect cell's highest level, moved by r²SCAN's step from its k-point to the true top, and the gap of 3.4 eV is DD-RSH-CAM's by our DFT code. DD-RSH-CAM's share of exact exchange falls from 100% at short range to 15% at long range, which is the inverse of the crystal's electronic permittivity, and is half way between at 0.3 Å.", "At a charge of 0 it was run only without spin, between two states that have spin. So a lower state there may have been missed, and the level that skips it isn't settled.", "With r²SCAN, VASP also relaxed the states that are stable or nearly so in a larger supercell, of 184 atoms whose images lie 13.0 Å apart, and corrected them likewise. That changed their energies by −0.08 eV at +2, −0.01 eV at +1, +0.01 eV at 0, −0.08 eV at −1 and −0.12 eV at −2. DD-RSH-CAM wasn't run in that cell, and its energies at those charges are given the same changes.", "As the Fermi level rises through the gap, the defect's charge seems to go from +2 to +1, then −1, then −2. (+2/+1) lies 2.24 eV above the valence-band top and 1.12 eV below the conduction-band bottom. (+1/−1) isn't settled, and came out 2.42 eV above the valence-band top and 0.94 eV below the conduction-band bottom. It takes more than one electron at once, but there the charge 0 lies 0.03 eV higher, so near that a negative U isn't shown. (−1/−2) lies 2.66 eV above the valence-band top and 0.69 eV below the conduction-band bottom.", "Counting from the valence-band top, the study from r²SCAN's energies, in HSE06's gap of 3.1 eV, has (+2/+1) at 2.20 eV; (+1/0) at 2.22 eV; (0/−1) at 2.23 eV; (−1/−2) at 2.59 eV. That puts (+2/+1) 0.94 eV, (+1/0) 0.92 eV, (0/−1) 0.91 eV and (−1/−2) 0.55 eV below HSE06's conduction-band bottom.", "At a charge of +2, it has 3 Si at 2.16 Å and 6 C at 2.19 Å. At a charge of +1, with one unpaired electron and 74% of the atoms' spin on one Ru, it has 4 Si at 2.13 to 2.60 Å and 6 C at 2.19 to 2.33 Å. At a charge of −1, with one unpaired electron and 78% of the atoms' spin on one Ru and one C, it has 4 C at 1.99 to 2.19 Å and 5 Si at 2.17 to 2.33 Å. At a charge of −2, it has 4 C at 2.10 Å and 6 Si at 2.25 to 2.28 Å.", "The defect's own relaxation in DD-RSH-CAM gained 0.04 eV at +4, 0.03 eV at +3, 0.01 eV at +2, 0.01 eV at +1, 0.02 eV at 0, 0.01 eV at −1 and 0.01 eV at −2.", "At a charge of +1 the defect can capture a hole from the valence-band top, which frees 2.24 eV. The atoms then move, by 0.9 amu^½ Å in mass-weighted distance, and give 0.38 eV to phonons, so the emission peaks at 1.86 eV. Of that relaxation, 0.10 eV is the correction for the cell's size, mostly for the ions' polarisation beyond it. The motion and its forces are only those within the cell. By the forces that set off that motion, the phonons' mean energy is 95 meV, and so the Huang–Rhys factor is 4.0. That makes the band 0.45 eV wide at half its height in the cold, and 0.46 eV at 300 K. The two states' parabolas cross 2.3 eV up, which is the classical barrier to capture without light. Any error in DD-RSH-CAM's gap passes into these energies. Stiff modes rule the phonons' mean energy, so the Huang–Rhys factor is a lower bound. This isn't the light of a transition within Ru's own d or f shells, which wasn't calculated. This hybrid's light wasn't checked against measurement.", "This defect has no settled list of stable charges in HSE06 or DD-RSH-CAM, so the functionals aren't compared on those, or on whether it has donor or acceptor levels. Of the levels that can be compared, (−1/−2) differs most: r²SCAN, HSE06 and DD-RSH-CAM put it 83%, 79% and 79% of the way up their gaps, and differ by 4% of the gap. Levels that aren't settled in HSE06 or DD-RSH-CAM are left out of this comparison, and the functionals may differ more on those. These results aren't independent: each hybrid starts from r²SCAN's structures and spins and tries no other charge, and r²SCAN takes HSE06's band edges.", "Across a series of dopants between the atoms in this crystal, r²SCAN, HSE06 and DD-RSH-CAM mostly agree on the trend of the levels that all three give as values. Among 19 dopants, 210 pairs of those levels have the same charges and lie at least 5% of the gap apart in some functional, and all three put 181 of these pairs in the same order. That leaves out any level that one of them doesn't settle, on which they may agree less. On whether a dopant can turn positive, negative, both or neither anywhere in the gap, they agree for 19 of the 19 whose stable charges all three give."]}, "run_times": {"this_property": ["Our DFT code, r²SCAN DFPT permittivity and Born charges with their ground state (8 atoms, 192 k-points, further k-points of its own for the field's response): 10 s on 4 vCPUs (AMD EPYC).", "Our DFT code, RPA@r²SCAN dielectric matrix at one q-point with its ground state (8 atoms, 9 k-points, 742 empty bands, 150 eV screening cutoff): 9 s on 4 vCPUs (AMD EPYC).", "Our DFT code, DD-RSH-CAM single point (8 atoms, 192 k-points): 10 s on 16 vCPUs (AMD EPYC).", "Our DFT code, DD-RSH-CAM's screened stand-in single point with band energies (8 atoms, 192 k-points, bands at 2 k-points): 21 s on 16 vCPUs (AMD EPYC).", "Our DFT code, r²SCAN single point (8 atoms, 192 k-points): 10 s on 4 vCPUs (Intel Xeon).", "Our DFT code, HSE06 single point with band energies (8 atoms, 192 k-points, bands at 2 k-points): 10 s on 16 vCPUs (Intel Xeon).", "Our DFT code, r²SCAN single point with band energies (8 atoms, 300 k-points, bands at 4 k-points): 7 s on 4 vCPUs (Intel Xeon).", "Our DFT code, r²SCAN DFPT Γ-point phonons, permittivity and Born charges with their ground state (8 atoms, 192 k-points, further k-points of its own for the field's response): 13 s on 16 vCPUs (Intel Xeon).", "pydefect, finite-size charge corrections, 51 runs: 2 to 3 s each on 4 vCPUs (AMD EPYC), summing to 2.2 min.", "Its runs, timed or not, include those on the perfect crystal, and the semilocal search for the defect's structures."]}}